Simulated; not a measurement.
{"formula": "RbInI2", "space_group": "R-3m", "property": "effective masses", "method": {"name": "r²SCAN+rVV10 without spin–orbit coupling or phonons, as the bare bands' conductivity masses, averaged over each edge's carriers at 300 K", "program": "The DFT code and BoltzTraP2 26.3.1", "known_error": "We have no test on bands as narrow as its holes', whose masses depend strongly on the functional, and whose real carriers often hop as small polarons, while in our tests the electrons' masses of 12 semiconductors were 8% off HSE06's."}, "notes": ["A carrier's mass is the harmonic mean over directions.", "The distance to the next band is the least at one k-point, among the states within 0.1 eV of the edge.", "Spin–orbit coupling on its heavy atoms can change the masses markedly.", "Coordinates of k are in the reciprocal axes of the conventional cell.", "The remaining notes are on the crystal's structure and ground state.", "The gap of a halide in r²SCAN+rVV10 is typically 25 to 35% too narrow, by our tests."], "values": {"electron_mass_mₑ": 0.46, "electron_masses_by_direction_mₑ": {"in the ab plane": 0.35, "along c": 1.1}, "electron_density_of_states_mass_mₑ": 0.5, "effective_density_of_conduction_states_at_300_K_per_cm3": 8.8e+18, "conduction_bottom_at": "zone-boundary point k = (0, 0, 1.5)", "distance_to_the_next_conduction_band_eV": 1.24, "hole_mass_mₑ": 3.5, "hole_masses_by_direction_mₑ": {"in the ab plane": 3.0, "along c": 5.2}, "hole_density_of_states_mass_mₑ": 18, "effective_density_of_valence_states_at_300_K_per_cm3": 1.9e+21, "valence_top_at": "zone-boundary point k = (0, 0, 1.5)", "distance_to_the_next_valence_band_eV": 1.09}, "structure": {"cell": {"a": 5.028, "c": 24.685}, "sites": [["Rb", "3a", 0, 0, 0], ["In", "3b", 0, 0, 0.5], ["I", "6c", 0, 0, 0.2455]], "relaxed_in": "r²SCAN+rVV10", "starting_structure": "a calculated one from the Alexandria database"}, "ground_state": {"method": "r²SCAN+rVV10", "program": "dft", "energy_above_hull_meV_per_atom": 46, "magnetic_order": "none"}, "run_times": {"this_property": ["r²SCAN+rVV10 single point with band energies, 3 runs (4 atoms, 64 k-points): from 6 s (bands at 35 k-points) to 24 s (bands at 214 k-points) on 4 vCPUs (Intel Xeon), summing to 39 s.", "r²SCAN+rVV10 single point with band energies, 3 runs (4 atoms, 64 k-points): from 8 s to 16 s (both of those: bands at 320 k-points) on 16 vCPUs (Intel Xeon), summing to 35 s.", "BoltzTraP2, band interpolation and Boltzmann transport (4 atoms, 2 bands, 508 irreducible k-points): 14 s on 4 vCPUs (AMD EPYC).", "Together these used 13 vCPU-minutes."]}}